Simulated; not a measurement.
{"formula": "Na2Mg2Fe2(SO4)3(SeO4)3", "space_group": "R3", "property": "orbital make-up of the electronic states", "method": {"name": "r²SCAN+U (U = 2.5 eV on Fe), with Löwdin's projections of the states", "program": "our DFT code", "known_error": "In our tests on eleven compounds of Cr to Ni, VASP's U, which acts on other orbitals than our DFT code's, gave the d states 1 to 9 points more of the valence edge, in one made the lowest empty state another band's, and moved the d states' centre up by up to 0.4 eV and the anion's p down by up to 0.6 in the five where those were compared, while another choice of orbitals often changes a share by 10 to 60% of itself."}, "notes": ["Our DFT code projects the states on free atoms' orbitals, made orthogonal by Löwdin's method, and our own script averages over energy, so counts and shares are approximate.", "A shell's centre is the mean energy of the middle 80% of its filled states, over all its element's atoms, and its marks are the means around their 10% and 90% points. Its count includes its share of the bonds, so a formally empty shell has one too.", "What a shell has below the lowest energy that is counted, as in the 2s bands of N, O and F, is left out, so its count can be short.", "Energies are from the valence-band top, and states are counted down to −12 eV. A shell may have gaps between its marks, so its centre is a mean and needn't be a level. Weight in a distant band can pull a mark far out, and the centre too.", "The U lowers the filled states of the shell that it acts on and raises the empty ones, so these figures depend on its size.", "The shares of the highest filled and the lowest empty state are means over any states that are degenerate with them. Those within 0.3 eV can differ, since a flatter band nearby can outweigh that state.", "The rest of the states lies in shells that aren't named, such as most elements' outer s, or in no orbital, as between the atoms. Most metals' empty p shells aren't projected on, so their neighbours' counts and shares take in part of that weight.", "These states are calculated without spin–orbit coupling, which would split Se 4p.", "The remaining notes are on the crystal's structure and ground state.", "In our tests on oxides, the gap in r²SCAN with a U missed measured ones by 0.5 eV on average, and was about as often too wide as too narrow.", "r²SCAN+U can choose the wrong magnetic order, or give one to a crystal that really has none."], "values": {"filled_shells": {"Fe 3d": {"electrons_per_atom": 5.6, "centre_eV": -5.93, "lower_mark_eV": -8.1, "upper_mark_eV": -2.1}, "Se 4p": {"electrons_per_atom": 1.4, "centre_eV": -5.6, "lower_mark_eV": -7.0, "upper_mark_eV": -3.0}, "S 3p": {"electrons_per_atom": 1.2, "centre_eV": -6.16, "lower_mark_eV": -7.6, "upper_mark_eV": -3.1}, "O 2p": {"electrons_per_atom": 5.0, "centre_eV": -2.7, "lower_mark_eV": -7.0, "upper_mark_eV": -0.5}}, "shares_within_0.3_eV_of_the_valence_band_top_percent": {"O 2p": 98, "Fe 3d": 1, "the rest": 1}, "shares_within_0.3_eV_of_the_conduction_band_bottom_percent": {"Fe 3d": 89, "O 2p": 9, "the rest": 2}, "shares_of_the_highest_filled_state_percent": {"O 2p": 99, "the rest": 1}, "shares_of_the_lowest_empty_state_percent": {"Fe 3d": 90, "O 2p": 7, "the rest": 3}}, "structure": {"cell": {"a": 8.654, "c": 22.339}, "sites": [["Na", "3a", 0, 0, 0.0007], ["Na", "3a", 0, 0, 0.4967], ["Mg", "3a", 0, 0, 0.1482], ["Mg", "3a", 0, 0, 0.8573], ["Fe", "3a", 0, 0, 0.3489], ["Fe", "3a", 0, 0, 0.6412], ["Se", "9b", 0.0424, 0.667, 0.4154], ["S", "9b", 0.0027, 0.2944, 0.2491], ["O", "9b", -0.0007, 0.8062, 0.6856], ["O", "9b", 0.0102, 0.2022, 0.3042], ["O", "9b", 0.0212, 0.2088, 0.1957], ["O", "9b", 0.0374, 0.2043, 0.9168], ["O", "9b", 0.1549, 0.4817, 0.2496], ["O", "9b", 0.1733, 0.6924, 0.0767], ["O", "9b", 0.1725, 0.7262, 0.4734], ["O", "9b", 0.1981, 0.7326, 0.7526]], "relaxed_in": "r²SCAN+U (U = 2.5 eV on Fe)", "starting_structure": "a calculated one from the Materials Project"}, "ground_state": {"method": "r²SCAN+U", "program": "our DFT code", "energy_above_hull_meV_per_atom": 5, "magnetic_order": "ferrimagnetic"}, "notes_on_the_results": {"notes": ["The remaining notes are on the crystal's structure and ground state.", "Its opposed Fe moments are equal, as in an antiferromagnet, and it counts as ferrimagnetic only because no symmetry relates their sites."]}, "run_times": {"this_property": ["Our DFT code, r²SCAN+U single point with density of states (36 atoms, 4×4×4 k-mesh, 8×8×8 k-mesh for the density of states, spin-polarised): 4.9 min on 16 vCPUs (Intel Xeon)."]}}